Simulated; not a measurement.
{"formula": "RbNa2MoF6", "space_group": "Pnnm", "property": "magnetic ordering temperature, exchange couplings and magnons", "method": {"name": "r²SCAN+U (U = 2.7 eV on Mo) fit to collinear orders' energies, with a classical Monte Carlo", "program": "The DFT code and UppASD 6.0.2", "known_error": "On oxides and fluorides with a U it was mostly too low, and came within a quarter of the measured ordering temperature for 7 of 9 in our first test but only 1 of 11 in a second, where it gave 0.1 to 2 times the measured one, and it was far too high for a ferromagnetic iodide."}, "notes": ["These values belong to the calculated collinear order, which may well not be the real one, and another order would have others.", "The couplings are from the energies of collinear orders, with the relaxed crystal held. 16 runs were made, in cells of up to 40 atoms. The k-meshes have 16 to 36 points.", "The model leaves out anisotropy, which can hold a collinear order against a small gain.", "The Curie–Weiss temperature is much rougher than an ordering temperature, and can have the wrong sign where couplings compete.", "A coupling's neighbours are the number of such pairs that an atom of its first site has, on average.", "With the same couplings, quantum spins S would have mean-field and Curie–Weiss temperatures (S + 1)/S times as large as these classical ones.", "With a U the couplings and magnons may still be too strong. Classical spins order too low, which can hide that in the temperature.", "The remaining notes are on the crystal's structure and ground state.", "The gap in r²SCAN+U may be too narrow, but a U on Mo or W can also open a gap in a crystal that is really a metal.", "r²SCAN+U can choose the wrong magnetic order, or give one to a crystal that really has none."], "caution": "Some of these results are doubtful; see the notes after them.", "structure": {"cell": {"a": 5.927, "b": 6.304, "c": 8.422}, "sites": [["Rb", "2a", 0, 0, 0], ["Na", "4f", 0, 0.5, 0.211], ["Mo", "2b", 0, 0, 0.5], ["F", "4g", 0.1873, 0.3654, 0], ["F", "8h", 0.1406, 0.1999, 0.3294]], "relaxed_in": "r²SCAN+U (U = 2.7 eV on Mo)", "starting_structure": "a calculated one from the Alexandria database"}, "values": {"curie_temperature_K": null, "mean_field_temperature_K": null, "curie_weiss_temperature_K": -0.13, "model_keeps_the_order": false, "magnon_bandwidth_meV": null, "mean_spins_with_what_they_induce_μB": {"Mo": 3.0}, "chief_couplings": [{"pair": "Mo–Mo", "distance_Å": 5.93, "neighbours": 2, "J_meV": -0.02}, {"pair": "Mo–Mo", "distance_Å": 6.04, "neighbours": 8, "J_meV": 0.0}, {"pair": "Mo–Mo", "distance_Å": 6.3, "neighbours": 2, "J_meV": 0.0}, {"pair": "Mo–Mo", "distance_Å": 8.42, "neighbours": 2, "J_meV": 0.0}, {"pair": "Mo–Mo", "distance_Å": 8.65, "neighbours": 2, "J_meV": 0.0}]}, "ground_state": {"method": "r²SCAN+U", "program": "dft", "energy_above_hull_meV_per_atom": 52, "magnetic_order": "ferromagnetic", "kind_of_order_is_decided_in_this_method": false}, "notes_on_the_results": {"notes": ["They are fitted to E = −Σ J e·e over pairs of unit vectors, so a positive J favours parallel spins. There are 5 couplings, out to 8.7 Å, which take in those of longer bonds. The fit has no separate term for one bond within that reach, at 8.65 Å, so its coupling is either missing or taken in by others. The fit misses the energies by 0.00 meV per spin, where those energies span 0.04 meV per spin.", "All of one atom's couplings add up to: Mo −0.03 meV.", "Cooled in UppASD, the model ends in a spiral or canted state, 0.04 meV per spin below this order. In that state the Mo–Mo pairs at 5.93 Å that are parallel in this order have a mean cosine of −1.00, and the Mo–Mo pairs at 6.04 Å that are parallel in this order have a mean cosine of 0.00.", "In a classical Monte Carlo (UppASD) the cooled state orders at 0.05 K, against 0.14 K in mean field. Since that state isn't the collinear order that was calculated, neither of its temperatures is given as a value.", "The remaining notes are on the crystal's structure and ground state.", "The crystal's relaxation moved far from the starting structure.", "The crystal's relaxation began in space group P2_1/c with 20 atoms in the primitive cell, and ended within 0.03 Å of the higher symmetry of space group Pnnm.", "The magnetic order is undecided, since the lowest states are too close to rank with confidence."]}, "run_times": {"this_property": ["r²SCAN+U single point, 15 runs (spin-polarised): from 9 s to 39 s (both of those: 40 atoms, 18 k-points) on 16 vCPUs, summing to 5.9 min.", "r²SCAN+U single point (20 atoms, 36 k-points, spin-polarised): 28 s on 4 vCPUs (Intel Xeon).", "UppASD, classical Heisenberg Monte Carlo temperature scan with the model's ground state (2 spins and 16 couplings per cell, supercells of some thousands of spins): 19 s on 16 vCPUs (Intel Xeon).", "Together these used 1.7 vCPU-hours."]}}